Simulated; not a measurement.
{"formula": "YBi(AsO4)2", "space_group": "I-4m2", "property": "Bader charges", "method": {"name": "r²SCAN, with Bader's analysis of the density", "program": "our DFT code", "known_error": "In our tests on over 100 crystals, our DFT code's and VASP's mean charges of an element differed by 0.01 e in the median, and by about 0.3 e at most, in perchlorates, where our DFT code's match a calculation with all the electrons."}, "notes": ["A Bader charge is not an oxidation state: in a salt it's usually smaller, and in an alloy it also counts how the atoms share the space.", "Our own script averages the atoms' charges, and gives any maximum of the density on a bond between two like atoms of a non-metal or metalloid to those atoms.", "The values leave out spin–orbit coupling.", "The remaining notes are on the crystal's structure and ground state.", "With spin–orbit coupling a gap in r²SCAN is usually too narrow, so it needn't be nearer the real one than the gap without."], "values": {"mean_charges_e": {"Y": 2.35, "Bi": 2.16, "As": 2.83, "O": -1.27}, "mean_basin_volumes_Å3": {"Y": 12.2, "Bi": 15.8, "As": 7.8, "O": 15.1}}, "structure": {"cell": {"a": 7.176, "c": 6.371}, "sites": [["Y", "2a", 0, 0, 0], ["Bi", "2c", 0, 0.5, 0.25], ["As", "2b", 0, 0, 0.5], ["As", "2d", 0, 0.5, 0.75], ["O", "8i", 0.1764, 0, 0.676], ["O", "8i", 0.3171, 0, 0.0825]], "relaxed_in": "r²SCAN", "starting_structure": "a calculated one, made by putting other elements into a structure from the Materials Project or the Crystallography Open Database and relaxing it with the learned potential PET-OMat"}, "ground_state": {"method": "r²SCAN", "program": "our DFT code", "energy_above_hull_meV_per_atom": 13, "magnetic_order": "none"}, "notes_on_the_results": {"notes": ["The remaining notes are on the crystal's structure and ground state.", "Without spin–orbit coupling, a wide gap in r²SCAN of an oxide of Bi is typically within about 10% of the measured edge of absorption."]}, "run_times": {"this_property": ["Our DFT code, r²SCAN single point with Bader charges (12 atoms, 256 k-points): 14 s on 4 vCPUs (AMD EPYC)."]}}